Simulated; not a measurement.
{"formula": "FrRa2Cr2F11", "space_group": "I4/mmm", "property": "refractive index and optical absorption", "method": {"name": "r²SCAN+U by independent particles, moved to HSE06's gap, without excitons, local fields, phonons or spin–orbit coupling", "program": "dft", "known_error": "We have no test on magnets, and in our tests on 54 other crystals with direct gaps over 1.2 eV, it missed the refractive index measured below the gap by 3% on average."}, "notes": ["In a magnet one shift for all transitions is crude, and those within an ion's own shell, which colour many such crystals, are missing.", "The onsets share the error of HSE06's gap. In our tests on 44 magnetic insulators of 3d metals, HSE06 missed the measured gap, mostly an edge of absorption, by 0.7 eV on average, and was usually too wide.", "Coordinates of k are in the reciprocal axes of the conventional cell.", "The remaining notes are on the crystal's structure and ground state.", "Nearly all the compounds of Fr and Ra from which the hull is built are copies of like elements' compounds, so a missing competing phase is likelier than usual.", "In our tests on five chlorides and bromides, the gap in r²SCAN with a U was up to 1.5 eV too narrow. We have tested no fluoride, whose gap may be several eV too narrow.", "r²SCAN+U can choose the wrong magnetic order, or give one to a crystal that really has none."], "caution": "Some of these results are doubtful; see the notes after them.", "structure": {"cell": {"a": 6.178, "c": 15.324}, "sites": [["Fr", "2a", 0, 0, 0], ["Ra", "4d", 0, 0.5, 0.25], ["Cr", "4e", 0, 0, 0.3745], ["F", "2b", 0, 0, 0.5], ["F", "4e", 0, 0, 0.2498], ["F", "16m", 0.2185, 0.2185, 0.3671]], "relaxed_in": "r²SCAN+U (U = 1 eV on Cr)", "starting_structure": "a guess, made by putting other elements into another crystal's structure, with its cell estimated from like compounds, by learned potentials and a fit to DFT's volumes"}, "values": {"refractive_index_at_long_wavelengths": 1.52, "electronic_permittivity": 2.3, "refractive_index_at_589_nm": 1.53, "refractive_index_at_589_nm_by_polarisation": {"across c": 1.53, "along c": 1.52}, "birefringence_at_long_wavelengths": 0.007, "birefringence_at_589_nm": 0.007, "abbe_number": 81, "onset_of_direct_absorption_at_1_per_μm_eV": 6.87, "onset_above_band_gap_eV": 1.01, "onset_of_direct_absorption_at_10_per_μm_eV": 6.91, "direct_absorption_at_589_nm_per_μm": 0, "efficiency_of_an_ideal_solar_cell_0.5_μm_thick_by_direct_absorption_percent": 0.0}, "ground_state": {"method": "r²SCAN+U", "program": "dft", "energy_above_hull_meV_per_atom": 0, "magnetic_order": "antiferromagnetic"}, "notes_on_the_results": {"notes": ["Every transition is moved up by 1.77 eV, which makes the least direct gap 5.89 eV, as in HSE06. The band gap in HSE06 is 5.86 eV, and without phonons nothing is absorbed between the two.", "The transition across r²SCAN+U's least direct gap, at the zone-boundary point k = (0, 0, 1), is forbidden or nearly so: its Kane energy 2|p|²/m is under 0.01 eV. No transition at that point up to 3.0 eV higher has a mean Kane energy of 1 eV.", "Direct absorption that is under 1 per μm, but can still matter in a thick piece, begins at the least direct gap of 5.89 eV.", "Some polarisation reaches 1 per μm at 6.25 eV, but from 6.26 to 6.86 eV none does, and only at 6.93 eV do they all. By axis, it is first reached at 6.25 eV across c and 6.86 eV along c. In between, the strongest absorption falls back to 0.00 per μm, at 6.46 eV.", "Up to 13 eV, the mean ε₂, smoothed by 0.1 eV, has peaks of 0.24 at 6.9 eV, 1.1 at 8.6 eV, 2.5 at 9.9 eV and 1.7 at 11.4 eV.", "A weaker band lies below the main absorption, and the onset at 1 per μm may be either's."]}, "run_times": {"this_property": ["HSE06 single point with band energies (16 atoms, 3×3×3 k-mesh, bands at 4 k-points, spin-polarised): 47 s on 32 vCPUs (Intel Xeon).", "r²SCAN+U single point with independent-particle optics, 2 runs (16 atoms, 147 k-points, spin-polarised): 3.1 min (1 k-point for the optics, 52 empty bands) and 25 min (78 empty bands, k·p interpolation between the k-points) on 4 vCPUs (AMD EPYC).", "Together these used 2.3 vCPU-hours."]}}